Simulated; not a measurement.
{"what": "The least recoil energy that knocks F off a surface, as in sputtering and in the ion step of plasma atomic layer etching", "surface": "hydroxylated α-Al₂O₃(0001), with 15.3 bridging OH per nm², then modified (added HF: 1 in the cell, or 0.7 per nm²)", "kick": "It's given to the F atom, along the outward normal.", "series": "Other records change the material, its ending, the modifier, its coverage, the kicked atoms or the angle.", "method": "Born–Oppenheimer molecular dynamics in plane-wave PAW DFT, with r²SCAN in VASP, a cutoff of 400 eV and no dipole correction. It has Γ alone, Gaussian smearing of 0.08 eV, whose free energy it follows, and the PAW files Al, F, H and O.", "search": "The kicked atoms are given one common velocity, and the rest start still, at 0 K. Velocity Verlet moves them on VASP's forces, with no thermostat and a time step that keeps each move under about 0.1 Å. As bonds stretch, the electrons are solved again from spin-polarised starts, and a lower state is taken. A trial near the threshold then goes back to about where that state became the lower. The energy that it still gains is added to the outward motion of the kicked atoms and their ligands. A trial ends once the leading atom has turned back, or has come clear, with whatever it carries, by 2.5 Å more than the covalent radii's sum and at least 4 Å, or by 0.8 Å less once it's over the whole slab and pulled by under 0.2 eV/Å. One that does neither in 1.6 ps or 700 steps, or that nears the slab's next image, counts as not leaving. One that is clear counts as leaving if it has energy to spare. That is its kinetic energy along the normal, less the binding that remains and the numerical drift of the total energy, of which a hot molecule, or one with atoms that weren't kicked, is charged only its rise's share. The binding comes from the slab and the fragment calculated apart, each neutral and as it stands. Kicks are tried until one that takes it off and one that doesn't lie within 6%. That assumes that a stronger kick never does less, which can fail where the atom runs into others or can take them with it. Where that seemed likely, a weaker kick was tried too.", "limits": "This is one site and one direction, and counts only the first flight. What leaves is taken to be neutral, and the electrons stay in their lowest state that was found. Their total spin is free to change, which a real flight may be too quick for, and would then cost more. There are no vibrations, which would spread the threshold, and no spin–orbit coupling, which would lower it for a heavy open-shell atom. It isn't the ion energy at which sputtering begins, since an ion passes on only part of its energy, and that has to be turned outwards.", "check_against_measurements": "Three thresholds in r²SCAN were checked against electron-beam damage. A threshold's largest part is the energy to free an atom, which was checked by 24 elements' cohesive energies, without zero-point or spin–orbit terms. In r²SCAN those are a mean of 0.36 eV (6%) off, and the differences between elements 0.51 eV (25%), of which 94% have the right sign. The three thresholds meet the marks that were set beforehand, and those differences miss theirs, of 20%. Neither check has a surface of this sort, so it's unchecked.", "slab": "Al₄₉FH₂₂O₈₄, over 137 Å². The slab was cut from the bulk crystal, with 4 Al–O₃–Al layers, of which the lowest is held. Each outer Al was replaced by three H. Its back is bare and relaxed. The modified layer is the lowest, in r²SCAN+rVV10 in our DFT code, of those that learned potentials proposed after 4,321 trial structures. A plasma leaves a layer that is less ordered, and often thicker. Its lattice is r²SCAN+rVV10's, from our DFT code. Its free atoms were relaxed in r²SCAN in VASP, to a largest force of 0.04 eV/Å.", "threshold_in_r²SCAN": {"eV": 9.48, "between_eV": [9.083, 9.583], "found": "where the spare energy vanishes, by interpolation", "the_F_leaves_just_above_it_as": "F", "ratio_to_the_frozen_removal_energy": 1.22}, "doubts": ["Some of these results are doubtful; see the notes after them."], "the_kicked_atoms": {"about": "In r²SCAN, before the kick. Bonds are judged by distance, up to 1.25 times the covalent radii's sum, but none is counted between a compound's cations, and only one for an H on a non-metal. Bader's charges scatter by about 0.1 e between like atoms.", "kicked_mass_Da": 19.0, "depth_of_the_F_under_the_highest_atom_Å": 3.22, "bonds_to_the_rest_Å": {"F–Al": [1.78, 1.91]}, "Bader_charges_e": {"the_kicked_F": -0.89, "mean_of_the_atoms_that_hold_it": {"Al": 2.51}}, "the_slab's_gap_on_these_k_points_eV": 5.22}, "frozen_removal_energy": {"about": "The energy to take the kicked atoms far away with every atom frozen, theirs and the slab's, as single points on the r²SCAN structure. The slab and the free atoms are each neutral, and each the lowest that a few starting spins led to. The other methods start from r²SCAN's electronic states, and only rVV10 has long-range dispersion. Nothing relaxes, so it's more than a desorption energy.", "eV": {"r²SCAN": 7.75, "r²SCAN+rVV10": 7.83, "PBEsol": 7.84, "RPBE": 7.03, "HSE06": 7.45}, "the_methods": "agree that it costs energy", "spread_eV": 0.82, "spread_%_of_r²SCAN's": 10.6, "moments_in_r²SCAN_μB": {"free F": 1, "the slab that is left": 1.0}}, "trials_in_r²SCAN": [{"kick_eV": 9.083, "outcome": "F comes clear, but would fall back", "after_fs": 63, "steps_calculated": 50, "highest_rise_Å": 4.43, "kinetic_energy_along_the_normal_eV": 2.97, "binding_that_remains_eV": 3.27, "spare_eV": -0.4, "drift_of_the_total_energy_%_of_the_kick": 1.2}, {"kick_eV": 9.583, "outcome": "F leaves", "after_fs": 59, "steps_calculated": 49, "highest_rise_Å": 4.38, "kinetic_energy_along_the_normal_eV": 3.49, "binding_that_remains_eV": 3.28, "spare_eV": 0.11, "drift_of_the_total_energy_%_of_the_kick": 1.0}, {"kick_eV": 10.11, "outcome": "F leaves", "after_fs": 57, "steps_calculated": 49, "highest_rise_Å": 4.38, "kinetic_energy_along_the_normal_eV": 4.01, "binding_that_remains_eV": 3.27, "spare_eV": 0.64, "drift_of_the_total_energy_%_of_the_kick": 1.1}, {"kick_eV": 11.15, "outcome": "F leaves", "after_fs": 52, "steps_calculated": 49, "highest_rise_Å": 4.39, "kinetic_energy_along_the_normal_eV": 5.03, "binding_that_remains_eV": 3.25, "spare_eV": 1.68, "drift_of_the_total_energy_%_of_the_kick": 0.9}], "the_slowest_flight_that_left": {"about": "In r²SCAN, after the kick of 9.583 eV. The rise, the kinetic energy and the pull are along the normal, for the centre of mass of the kicked atoms with any ligands that hung on them, less any that have broken away. Their moment is that within the PAW spheres, which hold only part of it.", "columns": ["fs", "rise_Å", "kinetic_energy_eV", "the_cell's_potential_energy_eV", "pull_back_eV_per_Å", "moment_μB"], "rows": [[5.55, 0.54, 8.68, 0.91, 2.67, 0.0], [11.52, 1.07, 7.26, 2.2, 2.4, 0.0], [16.9, 1.52, 6.31, 2.99, 1.89, 0.0], [23.86, 2.06, 5.41, 3.78, 1.49, 0.0], [30.07, 2.5, 4.81, 4.28, 1.21, 0.0], [37.98, 3.04, 4.28, 4.73, 0.82, 0.0], [46.32, 3.58, 3.91, 5.16, 0.62, 0.0], [53.54, 4.02, 3.66, 5.39, 0.51, 0.0]], "hardest_pull_eV_per_Å": 2.76, "at_a_rise_of_Å": 0.63, "as_F_comes_clear": {"angle_from_the_normal_deg": 3, "kinetic_energy_of_its_sideways_motion_eV": 0.01, "kinetic_energy_of_the_slab_eV": 0.63, "largest_move_of_an_atom_of_the_slab_Å": 0.4}}, "least_energy_of_a_particle_that_could_give_the_kick": {"about": "By the kinematics of one elastic head-on collision, from the r²SCAN threshold. They hold only for one direct hit from behind the atom, as by an electron that has crossed a thin foil, and aren't thresholds for a plasma's ions.", "an_ion_eV": {"He": 16.5, "Ne": 9.49, "Ar": 10.8, "Kr": 15.7, "Xe": 21.5}, "an_electron_keV": 76.3}, "tests_of_the_method": {"The frozen removal energy in r²SCAN on a shifted 2×2 mesh": {"eV": 7.76, "difference_eV": 0.01, "difference_%": 0.1}}, "structure": {"about": "In Å, with atoms counted from 0.", "cell": [[12.576, 0.0, 0.0], [-6.288, 10.891, 0.0], [0.0, 0.0, 23.8]], "symbols": ["Al", "Al", "Al", "Al", "Al", "Al", "Al", "O", "O", "O", "O", "O", "O", "O", "O", "O", "O", "O", "O", "O", "O", "O", "O", "O", "O", "O", "O", "O", "Al", "Al", "Al", "Al", "Al", "Al", "Al", "Al", "Al", "Al", "Al", "Al", "Al", "Al", "O", "O", "O", "O", "O", "O", "O", "O", "O", "O", "O", "O", "O", "O", "O", "O", "O", "O", "O", "O", "O", "Al", "Al", "Al", "Al", "Al", "Al", "Al", "Al", "Al", "Al", "Al", "Al", "Al", "Al", "O", "O", "O", "O", "O", "O", "O", "O", "O", "O", "O", "O", "O", "O", "O", "O", "O", "O", "O", "O", "O", "Al", "Al", "Al", "Al", "Al", "Al", "Al", "Al", "Al", "Al", "Al", "Al", "Al", "Al", "O", "O", "O", "O", "O", "O", "O", "O", "O", "O", "O", "O", "O", "O", "O", "O", "O", "O", "O", "O", "O", "H", "H", "H", "H", "H", "H", "H", "H", "H", "H", "H", "H", "H", "H", "F", "H", "H", "H", "H", "H", "H", "H", "H"], "positions": [[0.001, 0.0, 2.0], [-0.897, 4.668, 2.0], [-1.796, 9.335, 2.0], [3.594, 3.112, 2.0], [2.696, 7.78, 2.0], [8.085, 1.556, 2.0], [7.187, 6.224, 2.0], [-3.37, 9.925, 2.137], [2.019, 3.702, 2.137], [1.121, 8.369, 2.137], [6.511, 2.146, 2.137], [5.612, 6.814, 2.137], [11.002, 0.59, 2.137], [-2.472, 5.258, 2.137], [3.871, 1.453, 2.137], [2.972, 6.121, 2.137], [2.074, 10.788, 2.137], [7.464, 4.565, 2.137], [6.565, 9.233, 2.137], [-0.621, 3.009, 2.137], [-1.519, 7.677, 2.137], [1.299, 1.069, 2.137], [0.401, 5.737, 2.137], [-0.498, 10.404, 2.137], [4.892, 4.181, 2.137], [3.994, 8.848, 2.137], [9.383, 2.625, 2.137], [-4.091, 7.293, 2.137], [0.899, 2.594, 3.002], [0.001, 7.261, 3.002], [5.39, 1.038, 3.002], [4.492, 5.705, 3.002], [3.594, 10.373, 3.002], [8.984, 4.149, 3.002], [-4.49, 8.817, 3.002], [2.696, 0.519, 3.278], [1.798, 5.186, 3.278], [0.898, 9.854, 3.278], [6.289, 3.631, 3.278], [5.391, 8.298, 3.278], [10.78, 2.075, 3.278], [-2.695, 6.743, 3.279], [0.613, 4.045, 4.276], [-0.286, 8.711, 4.278], [5.105, 2.489, 4.274], [4.207, 7.155, 4.274], [9.596, 0.933, 4.275], [8.7, 5.6, 4.278], [-4.776, 10.268, 4.274], [-0.217, 1.621, 4.278], [-1.115, 6.289, 4.281], [4.277, 0.065, 4.277], [3.378, 4.732, 4.278], [2.478, 9.399, 4.278], [7.87, 3.178, 4.276], [6.97, 7.843, 4.277], [2.297, 2.116, 4.275], [1.399, 6.781, 4.274], [6.79, 0.56, 4.271], [5.891, 5.226, 4.276], [4.991, 9.895, 4.274], [10.382, 3.673, 4.278], [-3.09, 8.339, 4.277], [-6.287, 10.888, 5.151], [-0.897, 4.667, 5.151], [-1.797, 9.336, 5.159], [3.594, 3.109, 5.151], [2.697, 7.774, 5.15], [8.084, 1.558, 5.144], [7.187, 6.222, 5.154], [0.895, 2.594, 5.608], [-0.007, 7.26, 5.608], [5.386, 1.038, 5.607], [4.491, 5.704, 5.609], [3.59, 10.371, 5.609], [8.983, 4.154, 5.614], [-4.492, 8.816, 5.612], [-0.626, 3.231, 6.462], [-1.517, 7.9, 6.48], [3.866, 1.677, 6.46], [2.971, 6.343, 6.461], [8.353, 0.12, 6.46], [7.461, 4.783, 6.464], [6.561, 9.456, 6.46], [1.108, 0.964, 6.462], [0.214, 5.63, 6.467], [-0.682, 10.301, 6.462], [4.707, 4.072, 6.467], [3.809, 8.74, 6.459], [9.198, 2.519, 6.464], [8.296, 7.183, 6.46], [2.204, 3.59, 6.465], [1.302, 8.25, 6.462], [6.695, 2.037, 6.457], [5.795, 6.696, 6.468], [11.181, 0.477, 6.468], [-2.286, 5.151, 6.481], [-3.184, 9.818, 6.461], [2.688, 0.516, 7.386], [1.804, 5.186, 7.387], [0.903, 9.838, 7.376], [6.291, 3.624, 7.387], [5.392, 8.293, 7.39], [10.778, 2.07, 7.396], [-2.707, 6.752, 7.409], [12.548, 0.017, 7.722], [-0.913, 4.676, 7.716], [-1.815, 9.364, 7.738], [3.572, 3.13, 7.721], [2.676, 7.807, 7.722], [8.068, 1.57, 7.706], [7.168, 6.236, 7.728], [2.443, 2.004, 8.609], [1.551, 6.669, 8.608], [10.055, 6.651, 10.894], [6.045, 5.097, 8.614], [5.145, 9.775, 8.614], [-2.038, 3.559, 8.62], [-2.947, 8.237, 8.587], [-4.774, 10.444, 8.567], [0.628, 4.212, 8.563], [-0.266, 8.947, 8.589], [5.114, 2.632, 8.568], [4.21, 7.328, 8.572], [9.591, 1.099, 8.561], [8.705, 5.786, 8.584], [-2.227, 10.893, 8.625], [3.178, 4.653, 8.626], [2.261, 9.333, 8.599], [7.651, 3.069, 8.627], [6.763, 7.764, 8.62], [-0.424, 1.543, 8.625], [-1.275, 6.213, 8.64], [1.939, 6.392, 9.445], [6.428, 4.828, 9.456], [5.538, 9.49, 9.446], [-1.658, 3.25, 9.45], [0.821, 4.43, 9.477], [-0.069, 9.263, 9.475], [4.382, 7.584, 9.481], [8.839, 6.012, 9.516], [-4.602, 10.68, 9.481], [0.335, 2.155, 8.651], [-0.518, 6.833, 8.634], [4.775, 0.664, 8.654], [2.992, 9.973, 8.669], [7.522, 8.376, 8.644], [0.674, 11.335, 8.538], [-2.794, 8.035, 9.52], [2.819, 1.717, 9.448], [5.293, 2.887, 9.476], [10.445, 6.465, 11.755], [3.932, 5.273, 8.657], [10.691, 6.358, 10.183], [8.408, 3.682, 8.683], [9.72, 1.294, 9.492]], "held_atoms": [0, 1, 2, 3, 4, 5, 6, 7, 8, 9, 10, 11, 12, 13, 14, 15, 16, 17, 18, 19, 20, 21, 22, 23, 24, 25, 26, 27, 28, 29, 30, 31, 32, 33, 34], "kicked_atoms": [147], "direction_of_the_kick": [0, 0, 1], "moves_of_over_0.2_Å_by_the_end_of_the_trial_at_9.583_eV": {"Al 100": [-0.03, -0.17, -0.15], "O 121": [0.02, 0.38, 0.1], "H 133": [-0.24, 0.1, 0.05], "H 134": [-0.18, 0.1, 0.06], "H 135": [-0.23, 0.12, 0.06], "H 136": [-0.21, 0.07, 0.05], "H 138": [0.21, 0.09, 0.09], "H 141": [0.09, -0.18, -0.02], "F 147": [0.16, 0.15, 4.38], "H 151": [-0.13, 0.33, 0.02], "H 155": [-0.26, 0.0, 0.16]}}, "notes_on_the_results": {"doubts": ["At 9.583 eV, F came clear with no moment, though it has an odd number of electrons when neutral. So it's probably an ion there, and the binding that remains, 3.28 eV (34% of the kick), includes the cost of making it neutral. As an ion, it may leave after a weaker kick."]}, "run_times": ["r²SCAN relaxation in VASP (156 atoms): 580 s on 32 vCPUs (Intel Xeon).", "single point in VASP (r²SCAN), 8 runs (155 to 156 atoms): 86 to 1,191 s each on 32 vCPUs (AMD EPYC, Intel Xeon).", "single points of a free atom or molecule in VASP, in several spin states (r²SCAN) (1 atoms): 45 s on 16 vCPUs (AMD EPYC).", "a leg of a r²SCAN trajectory in VASP, 4 runs (156 atoms): 2,846 to 4,040 s each on 32 vCPUs (AMD EPYC, Intel Xeon).", "single points in VASP (r²SCAN, r²SCAN+rVV10, PBEsol, RPBE), 2 runs (155 to 156 atoms): 123 to 498 s each on 32 vCPUs (AMD EPYC, Intel Xeon).", "single points of a free atom or molecule in VASP, in several spin states (r²SCAN, r²SCAN+rVV10, PBEsol, RPBE) (1 atoms): 59 s on 16 vCPUs (AMD EPYC).", "r²SCAN single point in VASP, with Bader's charges by critic2 (156 atoms): 144 s on 32 vCPUs (Intel Xeon).", "single points in VASP (r²SCAN, HSE06), 2 runs (155 to 156 atoms): 796 to 1,356 s each on 32 vCPUs (AMD EPYC).", "single points of a free atom or molecule in VASP, in several spin states (r²SCAN, HSE06) (1 atoms): 47 s on 16 vCPUs (AMD EPYC)."]}